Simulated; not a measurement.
{"formula": "La4AsP3", "space_group": "Cmmm", "property": "optical response and colour of a metal", "method": {"name": "r²SCAN+rVV10", "program": "dft", "known_error": "In our tests on 21 metals, its reflectance near 633 nm missed the measured one by 4 percentage points in the median, but by 19 to 28 in copper, TiN and AuAl₂, and in an earlier test by 38 in VN."}, "notes": ["The spectrum is that of independent particles, without local fields or spin–orbit coupling. The free electrons' damping isn't calculated, but taken as 0.1 eV. The transitions between bands are smeared by 0.1 eV, and their lifetimes, which would smooth peaks and dips, are left out.", "A reflectance is a flat surface's at normal incidence, and the colour is that of its mirror reflection in daylight. They and ε are means over polarisations. The film is free-standing and has that mean ε, and the sunlight is AM1.5G. The sphere is far smaller than the wavelength, and a value for a range is a mean over photon energy. The dip is the lowest clear local minimum from 390 to 750 nm, and its place is only rough.", "r²SCAN+rVV10 misplaces the f levels of La, so the transitions from or to them are unreliable."], "caution": "Some of these results are doubtful; see the notes after them.", "values": {"unscreened_plasma_energy_of_free_electrons_eV": null, "polarisation_of_plasmon_and_onset": "none, as they are those of the mean ε", "lowest_plasmon_eV": null, "interband_onset_eV": null, "reflectance_percent": {"450 nm": 31, "550 nm": 31, "633 nm": 33, "650 nm": 34}, "permittivity_at_633_nm": {"ε1": 8.2, "ε2": 8.3}, "dip_in_reflectance": {"wavelength_nm": 480, "reflectance_percent": 29}, "interband_ε2": {"0.5 eV": 11, "0.75 eV": 10, "1 eV": 9.2, "1.25 eV": 8.5, "1.5 eV": 8.1, "2 eV": 8.2, "3 eV": 7.8, "5 eV": 7.0}, "colour_CIELAB": {"L*": 63, "a*": 3, "b*": 1, "C*": 3}, "sunlight_absorbed_by_an_opaque_piece_percent": 66, "daylight_through_a_10_nm_film_percent": 48, "width_of_hyperbolic_range_eV": 0.0, "absorption_of_a_small_sphere_in_water_um2_per_um3": {"400 to 700 nm": 10, "700 to 1350 nm": 4.7}, "mean_interband_ε2_from_800_to_2500_nm": 9.3}, "structure": {"cell": {"a": 8.602, "b": 12.162, "c": 4.3}, "sites": [["La", "4g", 0.2466, 0, 0], ["La", "4j", 0, 0.2483, 0.5], ["As", "2c", 0.5, 0, 0.5], ["P", "2d", 0, 0, 0.5], ["P", "4e", 0.25, 0.25, 0]], "relaxed_in": "r²SCAN+rVV10", "starting_structure": "a calculated one from the Alexandria database"}, "ground_state": {"method": "r²SCAN+rVV10", "program": "dft", "energy_above_hull_meV_per_atom": 3, "magnetic_order": "none"}, "notes_on_the_results": {"notes": ["In this method it is a semimetal, whose few free carriers depend on how the Fermi level is smeared. Their plasma energy comes out about 0.4 eV, which is too rough to count as a value, and the plasmon gets none either.", "Up to 8 eV, the mean ε₂ of the transitions between bands has local peaks of 11 at 0.6 eV, 11 at 4.2 eV and 9.7 at 6.6 eV. It is already over 1 at 0.3 eV, the lowest energy that is looked at, so no onset is given.", "The absorption of a small sphere of it in water has no strong, clear peak between 0.5 and 5 eV, but rises to 48 μm² per μm³ by 5 eV. The sphere's plasmon needs ε₁ near −3.5 and a small ε₂.", "The remaining notes are on the crystal's structure and ground state.", "The ground state's bands, in r²SCAN+rVV10, touch or overlap only slightly, and that functional can close a real gap."]}, "run_times": {"this_property": ["r²SCAN+rVV10 single point with independent-particle optics (8 atoms, 250 k-points, 147 bands, k·p interpolation between the k-points): 1.8 min on 4 vCPUs (AMD EPYC)."]}}